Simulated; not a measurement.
{"formula": "AgAuSe", "space_group": "Cmcm", "property": "effective masses", "method": {"name": "r²SCAN without spin–orbit coupling or phonons, as the bare bands' conductivity masses, averaged over each edge's carriers at 300 K", "program": "The DFT code and BoltzTraP2 26.3.1"}, "notes": ["A carrier's mass is the harmonic mean over directions.", "The distance to the next band is the least at one k-point, among the states within 0.1 eV of the edge.", "Spin–orbit coupling on its heavy atoms can change the masses markedly.", "Coordinates of k are in the reciprocal axes of the conventional cell.", "The remaining notes are on the crystal's structure and ground state.", "r²SCAN puts Cu's and Ag's filled d levels too high, so such a compound's gap is typically 0.6 to 1.1 eV too narrow, and can close."], "caution": "Some of these results are doubtful; see the notes after them.", "structure": {"cell": {"a": 4.632, "b": 8.324, "c": 7.41}, "sites": [["Ag", "4c", 0, 0.4753, 0.25], ["Au", "4a", 0, 0, 0], ["Se", "4c", 0, 0.8076, 0.25]], "relaxed_in": "r²SCAN", "starting_structure": "a calculated one from the Alexandria database"}, "values": {"electron_mass_mₑ": 0.3, "electron_masses_by_direction_mₑ": {"along a": 0.27, "along c": 0.31, "along b": 0.33}, "electron_density_of_states_mass_mₑ": 0.46, "effective_density_of_conduction_states_at_300_K_per_cm3": 7.7e+18, "conduction_bottom_at": "near k = (0, 0.14, 0)", "distance_to_the_next_conduction_band_eV": 0.59, "hole_mass_mₑ": 0.6, "hole_masses_by_direction_mₑ": {"along a": 0.27, "along b": 1.3, "along c": 1.9}, "hole_density_of_states_mass_mₑ": 0.82, "effective_density_of_valence_states_at_300_K_per_cm3": 1.9e+19, "valence_top_at": "Γ", "distance_to_the_next_valence_band_eV": 0.7}, "ground_state": {"method": "r²SCAN", "program": "dft", "energy_above_hull_meV_per_atom": 22, "magnetic_order": "none"}, "notes_on_the_results": {"notes": ["The gap of these bands, 0.65 eV, is well under HSE06's with spin–orbit coupling, 1.11, so a light band's mass is probably too light.", "The remaining notes are on the crystal's structure and ground state.", "Another structure of this formula, one from Alexandria in space group C2/m, lies 15 meV per atom below the crystal."], "on_the_method": {"known_error": "These bands' gap is far from HSE06's, which our tests don't cover, and a light band's mass can then be off by a factor of two or more."}}, "run_times": {"this_property": ["r²SCAN single point with band energies, 2 runs (6 atoms, 180 k-points): 13 s (bands at 75 k-points) and 16 s (bands at 80 k-points) on 4 vCPUs (AMD EPYC).", "r²SCAN single point with band energies, 4 runs (6 atoms, 180 k-points): from 8 s to 11 s (both of those: bands at 320 k-points) on 16 vCPUs (AMD EPYC), summing to 39 s.", "BoltzTraP2, band interpolation and Boltzmann transport (6 atoms, 4 bands, 644 irreducible k-points): 37 s on 4 vCPUs (AMD EPYC).", "Together these used 15 vCPU-minutes."]}}